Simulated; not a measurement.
{"formula": "Ca3Au8Sb3", "space_group": "C2/m", "property": "Mössbauer parameters", "of": {"nucleus": "121Sb"}, "method": {"name": "r²SCAN", "program": "dft", "known_error": "In our tests its isomer shifts missed 16 measured ones by 0.5 mm/s on average, and its quadrupole couplings missed 83 measured ones of various elements, three of them Sb's, by 10% in the median."}, "notes": ["The parameters are for atoms at rest. Velocities are for the γ ray of 37.13 keV. The coupling is eQVzz, for the ground level's tabulated quadrupole moment Q of −543 mb (Stone, IAEA, INDC(NDS)-0833, 2021). A site's number counts its element's sites in the structure's order.", "The isomer shift is against InSb, from the density at the nucleus by a straight line that is fitted to the measured shifts of 16 sites. In our tests that line put InSb itself at +0.47 mm/s, and not at zero. How well it ranks similar crystals hasn't been tested.", "Spin–orbit coupling is left out, which can move the gradients at and beside Au and Sb. In our tests it moved some heavy elements' by next to nothing, and Bi's in Bi₂Se₃ by over half.", "Where the asymmetry is near 1, the signs and Vzz's axis say little."], "caution": "Some of these results are doubtful; see the notes after them.", "values": {"sites": {"Sb1": {"isomer_shift_mm_per_s": -0.95, "quadrupole_coupling_mm_per_s": 6.73, "Vzz_1e21_V_per_m2": -15.3, "asymmetry": 0.47, "Vzz_axis": "at 44° to its shortest bond (to Au)"}, "Sb2": {"isomer_shift_mm_per_s": 0.33, "quadrupole_coupling_mm_per_s": 2.44, "Vzz_1e21_V_per_m2": -5.57, "asymmetry": 0.91, "Vzz_axis": "along b"}}, "mean_isomer_shift_mm_per_s": -0.1}, "structure": {"cell": {"a": 16.634, "b": 4.636, "c": 9.776, "beta": 123.72}, "sites": [["Ca", "2a", 0, 0, 0], ["Ca", "4i", 0.3023, 0, 0.2809], ["Au", "4i", 0.1302, 0, 0.8534], ["Au", "4i", 0.1404, 0, 0.4232], ["Au", "4i", 0.3376, 0, 0.9768], ["Au", "4i", 0.4997, 0, 0.3071], ["Sb", "2c", 0, 0, 0.5], ["Sb", "4i", 0.334, 0, 0.7026]], "relaxed_in": "r²SCAN", "starting_structure": "a calculated one from the Alexandria database"}, "ground_state": {"method": "r²SCAN", "program": "dft", "energy_above_hull_meV_per_atom": 58, "magnetic_order": "none"}, "notes_on_the_results": {"notes": ["At Sb2, a coarser mesh of k-points changes the quadrupole coupling by 0.13 mm/s.", "By Löwdin's projections, Sb1's valence shell holds 1.76 s and 3.74 p electrons, of which the p orbital along the axis of Vzz holds 1.33 electrons, and the two across it 1.21 each on average; Sb2's valence shell holds 1.70 s and 3.88 p electrons, of which the p orbital along the axis of Vzz holds 1.33 electrons, and the two across it 1.27 each on average. These counts move charge from anions to cations, so they compare only between sites with like neighbours, and to about 0.03 electron. In our tests an imbalance of under 0.2 electron followed the gradient poorly. In a few test crystals an s electron was worth about −19 mm/s of shift, and a p electron +1."]}, "run_times": {"this_property": ["r²SCAN single point with electric field gradients, 2 runs (14 atoms): 23 s (288 k-points) and 50 s (675 k-points) on 16 vCPUs (Intel Xeon).", "r²SCAN single point (14 atoms, 288 k-points): 40 s on 16 vCPUs (Intel Xeon).", "Together these used 30 vCPU-minutes."]}}